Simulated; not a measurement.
{"title": "the first reaction of F₂ near the Si–Si back bond of (*Si)(*SiF)₂SiF, on Si(110), with one F on each top Si atom", "sort": "an etchant's first reaction at a bond", "process": "chemical etching, by neutral molecules or atoms in a vacuum, with no ions, light or solvent", "equation": "the surface + F₂(g) → F (on its neighbour Si58) + F (on the site's own Si49), with the surface's Si49–Si58 parted", "notation": "A star marks an atom that is bound to the rest of the solid, a dot a dangling bond, and (g) one molecule or atom in the gas.", "surface": "Si(110), with one F on each top Si atom. It was made from the H-ended face, with F in place of each H.", "molecules": ["F₂, fluorine"], "method": {"slab": "The slab was cut from the bulk crystal, with 5 atomic layers and an H-capped back. The lowest layer and its H are held. For this record DFT relaxed all but the 24 held atoms of the slab's 84 (Si₆₀H₁₂F₁₂), in a periodic cell of 11.53 by 10.87 Å at 90° (1.25 nm²) that is 27.5 Å high. The cell's sides and the held atoms' places were set beforehand, with our DFT code, another plane-wave PAW code.", "dft": "Plane-wave PAW DFT in VASP 6.6.1, with a cutoff of 500 eV, a 2×2 mesh of k-points shifted from Γ by 0.5 and 0.5 of a step, Gaussian smearing of 0.01 eV and a dipole correction. Each gas is one molecule in a box, at the same cutoff. The PAW datasets are VASP's F_GW_new, H_GW and Si, whose projectors are applied in real space on slabs. Structures were converged on r²SCAN+rVV10's own forces, to 0.03 eV/Å unless a doubt says otherwise, by our optimiser, in which a learned potential only chooses the next point. Each energy is then a single point from a fresh start, with its total moment held at a whole number. Where a closed shell on a slab had orbitals that polarise easily, or a narrow gap, a start with opposed moments was tried too, and a triplet if that won, if the gap was narrow or, in r²SCAN+rVV10, if one atom had filled and empty levels close together. A molecule with a small gap was tried at other total moments. Other methods began from r²SCAN+rVV10's moments, and on a slab kept an open shell's total. The lowest state is given, and that search can miss a lower one. The values in HSE06-D3(BJ), rev-vdW-DF2 and RPBE are such single points on r²SCAN+rVV10's structures, and not those methods' own minima or saddles. RPBE has no dispersion term, so can put a state that dispersion binds, as it does a large adsorbed molecule, far too high. Short launches in RPBE start each run, seed its spins, and print the charges of r²SCAN+rVV10's orbitals, which they then hold still. Their energies and forces, of which VASP can warn, aren't used. HSE06's exact exchange is on VASP's coarser grid (PRECFOCK = Fast), which by an estimate puts about 1% of such cases off by 0.02 to 0.05 eV, or over 10% of a small value.", "search": "Paths were searched with the potential PET-MAD (PET-MAD-S 1.6, learned from r²SCAN without spin), with D3(BJ) added. From 3 choices of reacting atoms it relaxed 96 poses with the bonds half made, tried to climb from 16 of them to saddles, and drove the bonds from 10 other starts, and found 9 paths, repeats included. The choices were of these sorts: end on; side on. 2 of the lowest paths were then tried in DFT. The record gives one that runs downhill from the gas if there is one, and otherwise the lowest, preferring those without side reactions. Each saddle has a negative curvature in DFT, and was followed down on both sides. A lower path, or another reaction altogether, may exist. Any barrier between the gas and the path's start wasn't searched for in DFT. Beside those counts, a second search from 38 new starts, with another learned potential, offered DFT no further path. Paths that begin after some other reaction were refused. That was so for 1 of the first search's tries, so another reaction may come first.", "clusters": "A value “on a cluster” is the slab's in HSE06-D3(BJ), plus the named method's less HSE06-D3(BJ)'s on H18F4Si12, which is cut from each structure around the reacting atoms, with H on its 18 cut bonds. A gas is its own cluster. Those runs are PySCF's, all-electron and scalar-relativistic (X2C), with density fitting and no counterpoise correction. The functionals are in x2c-TZVPPall with added diffuse functions, and the VV10 and rVV10 terms are evaluated on densities that were converged without them. Whatever the cluster leaves out, such as most of a molecule's binding by dispersion, stays the hybrid's. As a test of the cut, the change from r²SCAN+rVV10 to HSE06-D3(BJ) in the barrier differs by 0.01 eV between cluster and slab, or 4% of that value. In six steps of deposition, ωB97M-V's values on a cluster lay a mean 0.07 eV (6%) from its values on the whole slab in our DFT code, mostly binding more, and 0.19 eV (25%) for one adsorption.", "zero_point_terms": "They are harmonic, from the vibrations of 10 atoms at and around the reacting bonds, with all the others held. DFT's are from central differences of 0.03 Å, which soften the turning of an X–H, so that a free H₂'s or HF's reads up to about 200i cm⁻¹. "}, "known_errors": ["Where 17 saddles from the same search were set against experiments, mostly for small molecules on silicon and metals, r²SCAN+rVV10's energy from the gas was off by 0.38 eV on average (70% of their mean size), and too low in 16. Against seven measured activation energies of eliminations from silanes, halodisilanes and germanes in the gas, r²SCAN+rVV10 with zero-point terms was off by 0.18 eV on average (8%), and missed our mark on the changes between like reactions (0.28 eV off, or about 100% of their mean size). On those molecules ωB97M-V (7%) and CCSD(T) (5%) met our marks. The highest step of one atom's removal didn't predict the measured activation energies of eight whole etches of Si and SiO₂, and missed our mark. Three of those, all by halogens or their atoms, had a stage for which no path to a stable product was found, and the other five were off by 0.8 eV on average (about 80%). These checks, and any counts of repeated searches, are from calculations in our DFT code, another code. The quickest 26 of 28 steps that were searched afresh in both codes had the same sort of outcome, though in one a search found only a part of the path. Their r²SCAN+rVV10 barriers and other energies differed by a mean 0.018 eV (under 2%), and by at most 0.05 eV but for two reaction energies (0.13 and 0.28 eV), whose searches probably found different products. The other 2 weren't compared.", "In a random 44 steps with a whole barrier, a harder search from another seed moved that by a mean 0.04 eV (3%), and lowered no highest saddle by over 0.05 eV, but in two it found only a barrier 0.3 or 0.5 eV (5 or 48%) higher. Of eight with a partial or stray path, it lowered one by 1.05 eV (75% of those barriers' mean). Of 11 with no barrier, it gave a saddle in one. ", "Energies are electronic ones, extrapolated to no smearing, with no zero-point, thermal or entropy terms and no spin–orbit coupling. They hold for this slab and coverage, and the slab's size wasn't varied for this case.", "Only this bond was searched, so the etchant may react more easily at another. "], "doubts": ["Some of these results are doubtful; see the notes after them."], "reacting_bonds": {"mechanism_searched": "A search for the cleavage of just this bond found no path from the whole etchant and surface. So this one asked only for one F–F bond's parting beside it, and the equation tells what followed.", "how_the_search_began": "side on", "bonds_to_break": ["F85–F86"], "pairs_that_the_search_drew_together": ["Si49–F85", "Si46–F86"], "bonds_free_to_break_or_stay": ["Si49–Si46"]}, "outcome": "One saddle was found on the path.", "values": [{"quantity": "barrier", "definition": "The energy of the saddle less that of the path's start.", "eV": {"r²SCAN+rVV10": 0.14, "HSE06-D3(BJ)": 0.32, "rev-vdW-DF2": 0.08, "RPBE": 0.19, "ωB97M-V on a cluster": 0.4}, "agreement": "The slab's 3 methods with dispersion span 0.24 eV, or 171% of r²SCAN+rVV10's value.", "zero_point_term_to_add_eV": {"r²SCAN+rVV10": -0.03}}, {"quantity": "saddle's energy from the gas", "definition": "The energy of the saddle less that of the reactants apart. It's negative where the saddle lies below the gas's level.", "eV": {"r²SCAN+rVV10": -0.02, "HSE06-D3(BJ)": 0.29, "rev-vdW-DF2": -0.02, "RPBE": 0.31, "ωB97M-V on a cluster": 0.32}, "agreement": "The slab's 3 methods with dispersion lie on both sides of zero, and span 0.31 eV.", "zero_point_term_to_add_eV": {"r²SCAN+rVV10": -0.01}}, {"quantity": "reverse barrier", "definition": "The energy of the saddle less that of the path's end.", "eV": {"r²SCAN+rVV10": 7.04, "HSE06-D3(BJ)": 6.95, "rev-vdW-DF2": 6.46, "RPBE": 5.87, "ωB97M-V on a cluster": 7.4}, "agreement": "The slab's 3 methods with dispersion span 0.58 eV, or 8% of r²SCAN+rVV10's value.", "zero_point_term_to_add_eV": {"r²SCAN+rVV10": -0.1}}, {"quantity": "largest rise", "definition": "Each method's own largest rise from one state to a later one, between the reactants and the products, among the states that it calculated. In r²SCAN+rVV10 it's from the path's start to the saddle.", "eV": {"r²SCAN+rVV10": 0.14, "HSE06-D3(BJ)": 0.32, "rev-vdW-DF2": 0.08, "RPBE": 0.31, "ωB97M-V on a cluster": 0.4}, "agreement": "The slab's 3 methods with dispersion span 0.24 eV, or 171% of r²SCAN+rVV10's value.", "zero_point_term_to_add_eV": {"r²SCAN+rVV10": -0.03}}, {"quantity": "adsorption energy", "definition": "The energy of the path's start less that of the reactants apart. It's negative where the gas binds, before it reacts. Only places near the reacting sites were searched.", "eV": {"r²SCAN+rVV10": -0.16, "HSE06-D3(BJ)": -0.04, "rev-vdW-DF2": -0.1, "RPBE": 0.12, "ωB97M-V on a cluster": -0.08}, "agreement": "The slab's 3 methods with dispersion agree on the sign, and span 0.12 eV, or 75% of r²SCAN+rVV10's value. RPBE, without dispersion, has the opposite sign to r²SCAN+rVV10.", "zero_point_term_to_add_eV": {"r²SCAN+rVV10": 0.02}}, {"quantity": "reaction energy", "definition": "The energy of the path's end less that of the reactants apart. It's negative where the step releases energy. The product is the minimum in which this path ends, and may not be the lowest.", "eV": {"r²SCAN+rVV10": -7.06, "HSE06-D3(BJ)": -6.66, "rev-vdW-DF2": -6.49, "RPBE": -5.56, "ωB97M-V on a cluster": -7.08}, "agreement": "The slab's 3 methods with dispersion agree on the sign, and span 0.57 eV, or 8% of r²SCAN+rVV10's value. RPBE, without dispersion, has the same sign as r²SCAN+rVV10.", "zero_point_term_to_add_eV": {"r²SCAN+rVV10": 0.09}}], "rate_constants": {"about": "log₁₀ of rates in s⁻¹ over one saddle at one site, by harmonic transition-state theory. Each takes its method's energies, and r²SCAN+rVV10's quantum vibrations of the atoms that the zero-point terms cover, with those under 50 cm⁻¹ raised to that. The spread is that of the methods with dispersion. It isn't the whole error, since tunnelling, other paths, anharmonic motion and the other atoms' entropy are left out. None is given where a barrier is too low for the theory, or from a molecule that the method binds by under 3kT. They haven't been checked against measurements, and aren't rates of growth or etching.", "tables": [{"of": "From the gas over the saddle. It's for a free site and an ideal gas at 1 Torr, and holds while adsorbed molecules mostly desorb again. None is given where they would mostly fill the site.", "rates": [{"celsius": 25, "log10_per_second": {"r²SCAN+rVV10": 3.4, "HSE06-D3(BJ)": -1.7, "rev-vdW-DF2": 3.5, "RPBE": -2.2, "ωB97M-V on a cluster": -2.3}, "spread_in_decades": 5.8}, {"celsius": 250, "log10_per_second": {"r²SCAN+rVV10": 3.5, "HSE06-D3(BJ)": 0.6, "rev-vdW-DF2": 3.5, "RPBE": 0.3, "ωB97M-V on a cluster": 0.2}, "spread_in_decades": 3.3}, {"celsius": 600, "log10_per_second": {"r²SCAN+rVV10": 3.7, "HSE06-D3(BJ)": 1.9, "rev-vdW-DF2": 3.7, "RPBE": 1.8, "ωB97M-V on a cluster": 1.7}, "spread_in_decades": 2.0}]}, {"of": "From the path's start over the saddle. The molecule can desorb instead, so this doesn't rank gases by how readily they react.", "rates": [{"celsius": 25, "log10_per_second": {"r²SCAN+rVV10": 10.3, "HSE06-D3(BJ)": null, "rev-vdW-DF2": 11.4, "RPBE": null, "ωB97M-V on a cluster": null}}, {"celsius": 250, "log10_per_second": {"r²SCAN+rVV10": 11.1, "HSE06-D3(BJ)": null, "rev-vdW-DF2": null, "RPBE": null, "ωB97M-V on a cluster": null}}]}, {"of": "Backwards from the path's end over the saddle.", "rates": [{"celsius": 25, "log10_per_second": {"r²SCAN+rVV10": -103.7, "HSE06-D3(BJ)": -102.1, "rev-vdW-DF2": -93.9, "RPBE": -83.8, "ωB97M-V on a cluster": -109.7}, "spread_in_decades": 15.8}, {"celsius": 250, "log10_per_second": {"r²SCAN+rVV10": -52.8, "HSE06-D3(BJ)": -51.9, "rev-vdW-DF2": -47.2, "RPBE": -41.5, "ωB97M-V on a cluster": -56.3}, "spread_in_decades": 9.1}, {"celsius": 600, "log10_per_second": {"r²SCAN+rVV10": -25.8, "HSE06-D3(BJ)": -25.2, "rev-vdW-DF2": -22.4, "RPBE": -19.0, "ωB97M-V on a cluster": -27.8}, "spread_in_decades": 5.4}]}]}, "notes": ["In the potential, 6 of the 9 paths that were found reached the product with no saddle."], "states": {"about": "All of these are r²SCAN+rVV10's, unless a key names another method. An atom's number is its place in the cell, and a bonded neighbour is any atom within about 1.3 times the sum of the covalent radii, which at a saddle can be a mere contact. Energies count from the surface before the step, with any arriving gas far away. An imaginary wavenumber is from DFT's curvature along a direction that the optimiser's model gave, so its size is roughly a lower limit. A slab's gap and edges are those of the whole thin slab at its k-points, surface states and underside included, so they aren't the material's own. Those points omit Γ, so they can overstate even the slab's gap, and serve only to compare states. Where a molecule has no bound empty level, its LUMO is a state of its box. The dipole is the whole cell's, and is positive where its positive end is on top. Bader's charges are left out where their basins were doubtful, and on a slab with covalent bonds between like atoms, where their signs can mislead. Hirshfeld's are on another scale, and are usually several times smaller. ", "in_order": [{"state": "the surface before the step", "is": "a minimum", "lengths_Å": {"Si49–Si46": 2.36}, "bonded_neighbours_Å": {"Si46": "Si28 2.35, Si49 2.36, Si37 2.36, Si39 2.36", "Si49": "F73 1.61, Si56 2.35, Si58 2.35, Si46 2.36"}, "hirshfeld_charges_e": {"Si46": -0.01, "Si49": 0.18}, "gap_eV": {"r²SCAN+rVV10": 2.0, "HSE06-D3(BJ)": 2.43}, "band_edges_from_the_vacuum_eV": {"r²SCAN+rVV10": {"highest_filled": -7.02, "lowest_empty": -5.02}, "HSE06-D3(BJ)": {"highest_filled": -7.36, "lowest_empty": -4.93}}, "dipole_e_Å": -1.22}, {"state": "the arriving gas", "is": "a molecule of F₂", "lengths_Å": {"F85–F86": 1.4}, "bonded_neighbours_Å": {"F85": "F86 1.40", "F86": "F85 1.40"}, "hirshfeld_charges_e": {"F85": 0.0, "F86": 0.0}, "homo_lumo_gap_eV": {"r²SCAN+rVV10": 4.66, "HSE06-D3(BJ)": 7.13}}, {"state": "the path's start", "is": "a minimum", "energy_eV": -0.16, "lengths_Å": {"F85–F86": 1.4, "Si49–F85": 4.51, "Si46–F86": 5.27, "Si49–Si46": 2.36}, "bonded_neighbours_Å": {"Si46": "Si28 2.35, Si49 2.36, Si39 2.36, Si37 2.36", "Si49": "F73 1.61, Si56 2.34, Si58 2.35, Si46 2.36", "F85": "F86 1.40", "F86": "F85 1.40"}, "hirshfeld_charges_e": {"Si46": -0.01, "Si49": 0.17, "F85": 0.02, "F86": 0.03}, "gap_eV": {"r²SCAN+rVV10": 1.39, "HSE06-D3(BJ)": 2.43}, "dipole_e_Å": -1.19}, {"state": "the saddle", "is": "a saddle", "energy_eV": -0.02, "lengths_Å": {"F85–F86": 1.46, "Si49–F85": 4.33, "Si46–F86": 4.79, "Si49–Si46": 2.36}, "bonded_neighbours_Å": {"Si46": "Si28 2.34, Si39 2.36, Si49 2.36, Si37 2.37", "Si49": "F73 1.60, Si56 2.34, Si46 2.36, Si58 2.38", "F85": "F86 1.46", "F86": "F85 1.46"}, "hirshfeld_charges_e": {"Si46": 0.0, "Si49": 0.18, "F85": -0.01, "F86": 0.01}, "gap_eV": {"r²SCAN+rVV10": 0.7, "HSE06-D3(BJ)": 1.47}, "dipole_e_Å": -1.28}, {"state": "the path's end", "is": "a minimum", "energy_eV": -7.06, "lengths_Å": {"F85–F86": 4.03, "Si49–F85": 4.93, "Si46–F86": 3.2, "Si49–Si46": 2.34}, "bonded_neighbours_Å": {"Si46": "Si49 2.34, Si28 2.35, Si39 2.35, Si37 2.36", "Si49": "F73 1.60, F86 1.60, Si46 2.34, Si56 2.36", "F85": "Si58 1.60", "F86": "Si49 1.60"}, "hirshfeld_charges_e": {"Si46": -0.02, "Si49": 0.32, "F85": -0.15, "F86": -0.15}, "gap_eV": {"r²SCAN+rVV10": 2.02, "HSE06-D3(BJ)": 2.45}, "dipole_e_Å": -1.25, "other_bonds_since_the_reactants": "Si49–F86 and Si58–F85 formed, and Si49–Si58 parted"}]}, "structures": {"about": "Positions in Å of the reacting groups and the atoms that hold them, with the vacuum along +z. The minima and saddles are r²SCAN+rVV10's. The slab is periodic in its plane, so two bonded atoms may be printed a cell apart.", "the path's start": "Si28 5.77 4.08 11.04; Si37 3.84 1.36 12.96; Si39 7.69 1.36 12.96; Si46 5.77 2.73 12.96; Si49 5.76 4.09 14.89; Si56 3.84 5.43 14.88; Si58 7.69 5.42 14.89; F73 5.74 3.12 16.17; F85 8.55 4.70 18.38; F86 7.49 4.02 17.76", "the saddle": "Si28 5.77 4.08 11.02; Si37 3.85 1.38 12.98; Si39 7.69 1.36 12.96; Si46 5.78 2.75 12.95; Si49 5.73 4.07 14.91; Si56 3.84 5.46 14.88; Si58 7.70 5.40 14.96; F73 5.52 2.98 16.07; F85 8.14 4.20 18.50; F86 7.51 4.19 17.18", "the path's end": "Si28 5.76 4.08 11.04; Si37 3.80 1.28 13.01; Si39 7.68 1.35 12.95; Si46 5.72 2.64 12.90; Si49 5.39 3.62 15.00; Si56 3.88 5.43 14.91; Si58 8.07 5.89 15.01; F73 4.55 2.56 15.84; F85 8.93 6.96 15.83; F86 6.79 3.55 15.77"}, "notes_on_the_results": {"doubts": ["By the path's end, Si49–Si58 parted too. The search didn't ask for that, and the energies include it."]}, "run_times": ["search for the step's paths with the learned potential PET-MAD and D3(BJ), 2 runs (86 atoms): 1,850 to 4,171 s each on 16 vCPUs (AMD EPYC).", "starts for a second search with the learned potential PET-MAD and D3(BJ), 2 runs (86 atoms): 246 to 309 s each on 8 vCPUs (AMD EPYC).", "searches for saddles and their ends with a learned potential, and not DFT, 2 runs (86 atoms): 126 to 134 s each on one shared H100.", "search for the lowest product with the learned potential PET-MAD and D3(BJ) (86 atoms): 330 s on 16 vCPUs (AMD EPYC).", "single points of a molecule or a capped cluster in HSE06-D3(BJ), ωB97M-V, r²SCAN+rVV10, in a triple-zeta basis, in PySCF, 4 runs (32 to 34 atoms): 396 to 592 s each on 16 vCPUs (AMD EPYC, Intel Xeon).", "single points of a molecule or a capped cluster in HSE06-D3(BJ), ωB97M-V, r²SCAN+rVV10, in a triple-zeta basis, in PySCF (2 atoms): 13 s on 8 vCPUs (AMD EPYC).", "search for open lines to the bond with the learned potential PET-MAD and D3(BJ) (86 atoms): 320 s on 16 vCPUs (Intel Xeon).", "search for an intact product with the learned potential PET-MAD and D3(BJ) (86 atoms): 210 s on 16 vCPUs (Intel Xeon)."]}